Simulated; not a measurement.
{"title": "the first reaction of F₂ near the Ge–Si back bond of (*Ge)(*Si)(*SiH)GeH, on Si₀.₅Ge₀.₅(100)-(2×1), with one H on each dimer atom, at site 5", "sort": "an etchant's first reaction at a bond", "process": "chemical etching, by neutral molecules or atoms in a vacuum, with no ions, light or solvent", "equation": "the surface + F₂(g) → F (on a further Si49) + F (on its neighbour Si43), with the surface's Si35–Si43 and Si49–Ge52 parted", "notation": "A star marks an atom that is bound to the rest of the solid, a dot a dangling bond, and (g) one molecule or atom in the gas.", "surface": "Si₀.₅Ge₀.₅(100)-(2×1), with one H on each dimer atom.", "molecules": ["F₂, fluorine"], "method": {"slab": "The slab was cut from the bulk crystal, with 7 atomic layers and an H-capped back. The lowest 2 layers and their H are held. For this record DFT relaxed all but the 32 held atoms of the slab's 80 (Ge₂₈Si₂₈H₂₄), in a periodic cell of 11.07 by 11.07 Å at 90° (1.22 nm²) that is 25 Å high. The cell's sides and the held atoms' places were set beforehand, with our DFT code, another plane-wave PAW code.", "dft": "Plane-wave PAW DFT in VASP 6.6.1, with a cutoff of 500 eV, a 2×2 mesh of k-points shifted from Γ by 0.5 and 0.5 of a step, Gaussian smearing of 0.01 eV and a dipole correction. Each gas is one molecule in a box, at the same cutoff. The PAW datasets are VASP's F_GW_new, Ge_GW, Ge_d, H_GW and Si, whose projectors are applied in real space on slabs. Of an element's two, the one with the d shell as valence is for its atoms in the bonds that the search named, those that leave, those bound to N, O or F before the step, and a gas's. Structures were converged on r²SCAN+rVV10's own forces, to 0.03 eV/Å unless a doubt says otherwise, by our optimiser, in which a learned potential only chooses the next point. Each energy is then a single point from a fresh start, with its total moment held at a whole number. Where a closed shell on a slab had orbitals that polarise easily, or a narrow gap, a start with opposed moments was tried too, and a triplet if that won, if the gap was narrow or, in r²SCAN+rVV10, if one atom had filled and empty levels close together. A molecule with a small gap was tried at other total moments. Other methods began from r²SCAN+rVV10's moments, and on a slab kept an open shell's total. The lowest state is given, and that search can miss a lower one. The values in HSE06-D3(BJ), rev-vdW-DF2 and RPBE are such single points on r²SCAN+rVV10's structures, and not those methods' own minima or saddles. RPBE has no dispersion term, so can put a state that dispersion binds, as it does a large adsorbed molecule, far too high. Short launches in RPBE start each run, seed its spins, and print the charges of r²SCAN+rVV10's orbitals, which they then hold still. Their energies and forces, of which VASP can warn, aren't used. HSE06's exact exchange is on VASP's coarser grid (PRECFOCK = Fast), which by an estimate puts about 1% of such cases off by 0.02 to 0.05 eV, or over 10% of a small value.", "search": "Paths were searched with the potential PET-MAD (PET-MAD-S 1.6, learned from r²SCAN without spin), with D3(BJ) added. From 3 choices of reacting atoms it relaxed 80 poses with the bonds half made, tried to climb from 16 of them to saddles, and drove the bonds from 10 other starts, and found 10 paths, repeats included. The choices were of these sorts: end on; side on. One of the lowest paths was then tried in DFT. A lower path, or another reaction altogether, may exist. Any barrier between the gas and the path's start wasn't searched for in DFT. Beside those counts, a second search from 40 new starts, with another learned potential, offered DFT no further path. Paths that begin after some other reaction were refused.", "zero_point_terms": "They are harmonic, from the vibrations of 12 atoms at and around the reacting bonds, with all the others held. DFT's are from central differences of 0.03 Å, which soften the turning of an X–H, so that a free H₂'s or HF's reads up to about 200i cm⁻¹. "}, "known_errors": ["Where 17 saddles from the same search were set against experiments, mostly for small molecules on silicon and metals, r²SCAN+rVV10's energy from the gas was off by 0.38 eV on average (70% of their mean size), and too low in 16. Against seven measured activation energies of eliminations from silanes, halodisilanes and germanes in the gas, r²SCAN+rVV10 with zero-point terms was off by 0.18 eV on average (8%), and missed our mark on the changes between like reactions (0.28 eV off, or about 100% of their mean size). On those molecules ωB97M-V (7%) and CCSD(T) (5%) met our marks. The highest step of one atom's removal didn't predict the measured activation energies of eight whole etches of Si and SiO₂, and missed our mark. Three of those, all by halogens or their atoms, had a stage for which no path to a stable product was found, and the other five were off by 0.8 eV on average (about 80%). These checks, and any counts of repeated searches, are from calculations in our DFT code, another code. The quickest 26 of 28 steps that were searched afresh in both codes had the same sort of outcome, though in one a search found only a part of the path. Their r²SCAN+rVV10 barriers and other energies differed by a mean 0.018 eV (under 2%), and by at most 0.05 eV but for two reaction energies (0.13 and 0.28 eV), whose searches probably found different products. The other 2 weren't compared.", "In a random 44 steps with a whole barrier, a harder search from another seed moved that by a mean 0.04 eV (3%), and lowered no highest saddle by over 0.05 eV, but in two it found only a barrier 0.3 or 0.5 eV (5 or 48%) higher. Of eight with a partial or stray path, it lowered one by 1.05 eV (75% of those barriers' mean). Of 11 with no barrier, it gave a saddle in one. ", "Energies are electronic ones, extrapolated to no smearing, with no zero-point, thermal or entropy terms and no spin–orbit coupling. They hold for this slab and coverage, and the slab's size wasn't varied for this case.", "Only this bond was searched, so the etchant may react more easily at another. "], "doubts": ["The alloy is one random arrangement, with each layer half Ge and every dimer Si–Ge, whereas Ge gathers at a real face.", "Some of these results are doubtful; see the notes after them."], "reacting_bonds": {"mechanism_searched": "A search for the cleavage of just this bond found no path from the whole etchant and surface. So this one asked only for one F–F bond's parting beside it, and the equation tells what followed.", "how_the_search_began": "side on", "bonds_to_break": ["F81–F82"], "pairs_that_the_search_drew_together": ["Ge54–F81", "Si43–F82"], "bonds_free_to_break_or_stay": ["Ge54–Si43"]}, "outcome": "No barrier was found along this path. DFT followed it downhill to the reacted state. It starts 0.01 eV above the reactants apart, with the gas's nearest atom 2.6 Å from one of the surface's.", "values": [{"quantity": "barrier from the path's start to its end", "definition": "No saddle was found, in r²SCAN+rVV10. The other methods didn't test that.", "eV": {"r²SCAN+rVV10": 0.0}}, {"quantity": "reaction energy", "definition": "The energy of the path's end less that of the reactants apart. It's negative where the step releases energy. The product is the minimum in which this path ends, and may not be the lowest.", "eV": {"r²SCAN+rVV10": -5.51, "HSE06-D3(BJ)": -5.27, "rev-vdW-DF2": -5.15, "RPBE": -4.55}, "agreement": "The slab's 3 methods with dispersion agree on the sign, and span 0.36 eV, or 7% of r²SCAN+rVV10's value. RPBE, without dispersion, has the same sign as r²SCAN+rVV10.", "zero_point_term_to_add_eV": {"r²SCAN+rVV10": 0.05}}], "states": {"about": "All of these are r²SCAN+rVV10's, unless a key names another method. An atom's number is its place in the cell, and a bonded neighbour is any atom within about 1.3 times the sum of the covalent radii, which at a saddle can be a mere contact. Energies count from the surface before the step, with any arriving gas far away. Stiff vibrations are the harmonic ones above 1300 cm⁻¹, of the atoms around the reacting bonds alone. An atom's moment is that within its Voronoi cell. A slab's gap and edges are those of the whole thin slab at its k-points, surface states and underside included, so they aren't the material's own. Those points omit Γ, so they can overstate even the slab's gap, and serve only to compare states. Where a molecule has no bound empty level, its LUMO is a state of its box. The dipole is the whole cell's, and is positive where its positive end is on top. Bader's charges are left out where their basins were doubtful, and on a slab with covalent bonds between like atoms, where their signs can mislead. Hirshfeld's are on another scale, and are usually several times smaller. ", "in_order": [{"state": "the surface before the step", "is": "a minimum", "lengths_Å": {"Ge54–Si43": 2.4}, "stiff_vibrations_per_cm": [2058, 2154, 2158], "bonded_neighbours_Å": {"Si43": "Si51 2.34, Si35 2.36, Si34 2.39, Ge54 2.40", "Ge54": "H78 1.54, Si43 2.40, Si55 2.46, Ge46 2.44"}, "hirshfeld_charges_e": {"Si43": 0.0, "Ge54": 0.06}, "gap_eV": {"r²SCAN+rVV10": 1.68, "HSE06-D3(BJ)": 2.07}, "band_edges_from_the_vacuum_eV": {"r²SCAN+rVV10": {"highest_filled": -5.06, "lowest_empty": -3.38}, "HSE06-D3(BJ)": {"highest_filled": -5.26, "lowest_empty": -3.19}}, "dipole_e_Å": 0.01}, {"state": "the arriving gas", "is": "a molecule of F₂", "lengths_Å": {"F81–F82": 1.4}, "bonded_neighbours_Å": {"F81": "F82 1.40", "F82": "F81 1.40"}, "hirshfeld_charges_e": {"F81": 0.0, "F82": 0.0}, "homo_lumo_gap_eV": {"r²SCAN+rVV10": 4.66, "HSE06-D3(BJ)": 7.13}}, {"state": "the path's start", "is": "no minimum, but the point from which DFT's free relaxation began, as the potential's search placed it", "energy_eV": 0.01, "lengths_Å": {"F81–F82": 1.87, "Ge54–F81": 4.35, "Si43–F82": 5.1, "Ge54–Si43": 2.41}}, {"state": "the path's end", "is": "a minimum", "energy_eV": -5.51, "lengths_Å": {"F81–F82": 2.59, "Ge54–F81": 3.25, "Si43–F82": 1.65, "Ge54–Si43": 2.41}, "stiff_vibrations_per_cm": [2054, 2153, 2157], "bonded_neighbours_Å": {"Si43": "F82 1.65, Si51 2.35, Si34 2.42, Ge54 2.41", "Ge54": "H78 1.54, Si43 2.41, Si55 2.45, Ge46 2.44", "F81": "Si49 1.62", "F82": "Si43 1.65"}, "hirshfeld_charges_e": {"Si43": 0.15, "Ge54": 0.05, "F81": -0.18, "F82": -0.19}, "moments_muB": {"cell": 2.0, "Ge52": 0.56, "Si35": 0.52}, "gap_eV": {"r²SCAN+rVV10": 0.61, "HSE06-D3(BJ)": 0.91}, "dipole_e_Å": -0.18, "other_bonds_since_the_reactants": "Si49–F81 formed, and Si35–Si43 and Si49–Ge52 parted"}]}, "structures": {"about": "Positions in Å of the reacting groups and the atoms that hold them, with the vacuum along +z. The minima and saddles are r²SCAN+rVV10's. The slab is periodic in its plane, so two bonded atoms may be printed a cell apart.", "the path's start": "Si34 5.54 8.31 12.69; Si35 2.77 11.06 12.38; Si43 4.07 9.78 13.87; Ge46 1.29 7.01 13.97; Si49 6.04 5.11 15.20; Si51 4.99 11.52 15.17; Ge54 2.28 8.88 15.22; Si55 0.52 10.59 15.12; H78 2.72 8.53 16.64; F81 4.57 6.99 18.39; F82 4.67 8.80 18.84", "the path's end": "Si34 5.53 8.35 12.66; Si35 2.72 11.10 12.35; Si43 4.50 9.46 14.54; Ge46 1.29 7.00 13.93; Si49 5.49 5.57 15.22; Si51 4.98 11.66 15.19; Ge54 2.25 8.87 15.19; Si55 0.51 10.59 15.06; H78 2.36 8.46 16.67; F81 4.33 6.47 15.90; F82 5.45 8.79 15.70"}, "notes_on_the_results": {"doubts": ["By the path's end, Si35–Si43 and Si49–Ge52 parted too. The search didn't ask for that, and the energies include it.", "The total spin changes between the reactants apart and the path's start. The crossing between the spin states wasn't calculated, and may lie higher or slow the step."]}, "run_times": ["search for the step's paths with the learned potential PET-MAD and D3(BJ), 2 runs (82 atoms): 325 to 6,993 s each on 16 vCPUs (AMD EPYC, Intel Xeon).", "starts for a second search with the learned potential PET-MAD and D3(BJ), 2 runs (82 atoms): 253 to 306 s each on 8 vCPUs (AMD EPYC).", "searches for saddles and their ends with a learned potential, and not DFT, 2 runs (82 atoms): 187 to 241 s each on one shared H100.", "search for the lowest product with the learned potential PET-MAD and D3(BJ) (82 atoms): 195 s on 16 vCPUs (AMD EPYC).", "r²SCAN+rVV10 relaxation in VASP, with the learned potential PET-MAD choosing the steps, 3 runs (80 to 82 atoms): 278 to 470 s each on 32 vCPUs (AMD EPYC, Intel Xeon).", "r²SCAN+rVV10 single point in VASP, after a rough start in RPBE, 7 runs (80 to 82 atoms): 232 to 21,656 s each on 32 vCPUs (AMD EPYC, Intel Xeon).", "r²SCAN+rVV10 relaxation of a molecule in VASP, with the learned potential PET-MAD choosing the steps (2 atoms): 123 s on 8 vCPUs (AMD EPYC).", "r²SCAN+rVV10 single point of a molecule in VASP, after a rough start in RPBE (2 atoms): 95 s on 8 vCPUs (AMD EPYC).", "rev-vdW-DF2 single point of a molecule in VASP, after a rough start in RPBE (2 atoms): 82 s on 8 vCPUs (AMD EPYC).", "RPBE single point of a molecule in VASP, after a rough start in RPBE (2 atoms): 48 s on 8 vCPUs (AMD EPYC).", "HSE06-D3(BJ) single point of a molecule in VASP, after a rough start in RPBE (2 atoms): 30 s on 8 vCPUs (AMD EPYC).", "rev-vdW-DF2 single point in VASP, after a rough start in RPBE, 2 runs (80 to 82 atoms): 304 to 389 s each on 16 vCPUs (AMD EPYC, Intel Xeon).", "RPBE single point in VASP, after a rough start in RPBE, 2 runs (80 to 82 atoms): 142 to 160 s each on 16 vCPUs (AMD EPYC, Intel Xeon).", "HSE06-D3(BJ) single point in VASP, after a rough start in RPBE, 3 runs (80 to 82 atoms): 543 to 1,396 s each on 32 vCPUs (AMD EPYC).", "r²SCAN+rVV10 force constants by finite differences in VASP, 3 runs (80 to 82 atoms): 3,546 to 6,562 s each on 32 vCPUs (AMD EPYC).", "r²SCAN+rVV10 force constants by finite differences in VASP (2 atoms): 323 s on 8 vCPUs (AMD EPYC).", "r²SCAN+rVV10 search for saddles and their ends in VASP, with the learned potential PET-MAD choosing the steps, 2 runs (82 atoms): 18,520 to 28,983 s each on 32 vCPUs (AMD EPYC).", "rev-vdW-DF2 single point in VASP, after a rough start in RPBE (82 atoms): 250 s on 32 vCPUs (AMD EPYC).", "RPBE single point in VASP, after a rough start in RPBE (82 atoms): 269 s on 32 vCPUs (AMD EPYC).", "search for open lines to the bond with the learned potential PET-MAD and D3(BJ) (82 atoms): 328 s on 16 vCPUs (Intel Xeon).", "search for an intact product with the learned potential PET-MAD and D3(BJ) (82 atoms): 210 s on 16 vCPUs (AMD EPYC)."]}